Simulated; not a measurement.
{"subject": "Diffusion of B along the coincidence interface of Ir(111) with β-Si3N4(0001)", "series": ["Solutes and the host's own atoms diffusing along the coincidence interface of Ir(111) with β-Si3N4(0001), in which the moving element changes", "Diffusion of B along interfaces of Ir (fcc), in which the liner or cap changes"], "method": "Plane-wave PAW r²SCAN, at a cutoff of 570 eV, with no spin–orbit coupling, zero-point energy, tunnelling or entropy. The periodic cell has 293 sites and one defect, 13.6 Å from its images. Its size is fixed, as are the atoms at its second interface, 10.9 Å away through the Ir and 12.0 Å on the other side. The perfect crystal's cell has 108 sites, and meshes that are about as dense. A learned potential proposed the defect's forms and the hops between them, some of several atoms at once, from 4.4 Å into the Ir, where heights are negative, to 1.0 Å beyond the interface. The guest wasn't tried on the sites of the Si3N4 or inside that, where it may lie lower. An optimiser of ours then relaxed on r²SCAN's forces the forms that might be lowest, and the forms and saddles of the lowest routes, aiming at 0.03 eV/Å, on 2 k-points and with a Gaussian smearing of 0.25 eV. Those runs had no spin. For some lesser hop it found only a path that stays under the route's top, and no saddle. Hops in which atoms pass from site to site in a ring round the cell were left out. Each relaxed hop was traced from end to end, in steps that move no atom by more than about 1 Å, so a short one may have no points but its ends and its top. No frequencies were calculated. Each energy is a single point on 16 k-points, with a search for lower electronic states, extrapolated from a smearing of 0.15 eV. There the program solves a few k-points and interpolates to the rest, and the search's trials take a coarser mesh. The other methods are such single points on r²SCAN's deciding structures, on 16 k-points, scaled to their own volume of Ir: PBEsol (480 eV, lengths × 0.9959) and RPBE (480 eV, lengths × 1.011). Lengths, charges and moments are r²SCAN's. A route is a chain of hops that carries B on without end, at least partly along the named direction, and its migration barrier is its highest point over that defect's lowest form. Each activation energy counts from the lowest state in its own cell, so where the interface binds the mover it can have a higher one than the crystal and still carry more. An activation energy adds the cost of forming that defect from the lowest state of B in the same cell, with the host's atoms taken from or given to the perfect crystal. B was made to travel only as an interstitial.", "known_errors": "In random cases without a gap, a second search, twice as hard and on another potential, changed the easiest direction's value by 0.03 eV on average (2% of the mean value), and by over 0.1 eV in 4 of 32, and the other direction's by 0.02 eV on average (1% of the mean value), and by over 0.1 eV in 3 of 32. In tests, mostly of metals' grain boundaries, a new search in a cell of about twice the area changed the easiest direction's value by 0.15 eV on average (8% of the mean value), and by over 0.1 eV in 7 of 12, and the other direction's by 0.13 eV on average (6% of the mean value), and by over 0.1 eV in 3 of 11. One ordered boundary or interface at 0 K isn't a real one, which is more disordered and has many routes.", "lab_check": "This sort missed its lab check, of activation energies along wires' interfaces. Differences between liners or caps were off by 0.39 eV, or 128% of their measured size. Real liners and caps are often amorphous, and ours are crystals.", "clean_interface": {"method": "r²SCAN", "surface_cells_of_wire_and_partner": [25, 3], "angle_between_their_shortest_lattice_vectors_deg": 30.0, "wire_strain_percent": 0, "partner_principal_strains_percent": [3.2, 3.2], "wire_thickness_A": 10.9, "partner_thickness_A": 12.0, "wire_atoms_in_a_full_layer": 25, "wire_atoms_added_at_the_interface": 0, "wires_outer_layers": [{"atoms": 25, "spacing_from_the_partners_first_layer_A": 2.03}], "pairs_across_the_interface": {"Ir-N": {"shortest_A": 2.04, "within_2.54_A": {"pairs_per_nm2": 9.4, "mean_A": 2.15}}, "Ir-Si": {"shortest_A": 2.26, "within_3.02_A": {"pairs_per_nm2": 13.7, "mean_A": 2.55}}}, "work_of_parting_one_layer_within_the_wire_J_m2": 4.24, "found_by": "learned potentials' searches over translations and the number of the wire's atoms, with the lowest forms relaxed in r²SCAN. The orientation and termination were chosen, and the interface was kept sharp."}, "doubts": ["Some of these results are doubtful; see the notes after them."], "in_the_perfect_crystal": [{"defect": "B on a site", "searched": {"PET-MAD": {"starts": 5, "forms": 1}, "r²SCAN": {"forms": 1}}, "forms": [{"form": "A", "B": {"neighbours_A": {"Ir": [2.04, 2.04, 2.04, 2.05, 2.47]}, "next_atom_beyond_those_A": 3.06, "Voronoi_volume_A3": 12.5, "from_the_nearest_Ir_site_A": 1.39, "Bader_charge_e": 0.48}, "over_the_lowest_form_eV": {"r²SCAN": 0.0}}], "lowest_form_over_the_lowest_state_of_B_here_eV": {"r²SCAN": 0.61, "PBEsol": 0.79, "RPBE": 0.68}}, {"defect": "B as an interstitial", "searched": {"PET-MAD": {"starts": 23, "forms": 2, "paths": 8}, "r²SCAN": {"forms": 2, "paths": 1}}, "forms": [{"form": "A", "B": {"neighbours_A": {"Ir": [2.05, 2.05, 2.05, 2.05, 2.05, 2.05]}, "next_atom_beyond_those_A": 3.36, "Voronoi_volume_A3": 8.7, "Bader_charge_e": 0.39}, "over_the_lowest_form_eV": {"r²SCAN": 0.0}}, {"form": "B", "B": {"neighbours_A": {"Ir": [1.92, 1.93, 1.93, 1.93]}, "next_atom_beyond_those_A": 3.2, "Voronoi_volume_A3": 10.5, "Bader_charge_e": 1.04}, "over_the_lowest_form_eV": {"r²SCAN": 2.33}}], "lowest_form_over_the_lowest_state_of_B_here_eV": {"r²SCAN": 0.0, "PBEsol": 0.0, "RPBE": 0.0}, "main_hops": [{"hop": 1, "between_forms": ["A", "B"], "atoms_that_move_A": [["B", 1.66]], "B_at_the_top": {"neighbours_A": {"Ir": [1.89, 1.89, 1.89, 2.1]}, "next_atom_beyond_those_A": 2.86, "Voronoi_volume_A3": 10.2, "Bader_charge_e": 1.07}, "top_over_its_two_ends_eV": {"r²SCAN": [2.4, 0.07]}, "top_over_the_lowest_form_eV": {"r²SCAN": 2.4}}], "lowest_route_in_any_direction": {"hops_in_a_repeat": 2, "repeat_A": 2.72, "highest_hop": 1, "migration_barrier_eV": {"r²SCAN": 2.4, "PBEsol": 2.5, "RPBE": 2.26}}}], "at_the_interface": [{"defect": "B on a site", "searched": {"PET-MAD": {"starts": 66, "forms": 51}, "r²SCAN": {"forms": 2}}, "forms": [{"form": "A", "B": {"height_A": -0.02, "neighbours_A": {"N": [1.4]}, "next_atom_beyond_those_A": 2.02, "Voronoi_volume_A3": 13.2, "from_the_nearest_Ir_site_A": 1.41, "Bader_charge_e": 1.24}, "over_the_lowest_form_eV": {"r²SCAN": 0.0}}, {"form": "B", "B": {"height_A": -0.08, "neighbours_A": {"N": [1.4]}, "next_atom_beyond_those_A": 2.03, "Voronoi_volume_A3": 13.0, "from_the_nearest_Ir_site_A": 1.46, "Bader_charge_e": 1.26}, "over_the_lowest_form_eV": {"r²SCAN": 0.05}}], "lowest_form_over_the_lowest_state_of_B_here_eV": {"r²SCAN": 0.79, "PBEsol": 1.0, "RPBE": 0.75}}, {"defect": "B as an interstitial", "searched": {"PET-MAD": {"starts": 224, "paths": 882}, "r²SCAN": {"paths": 19, "further_tops_looked_at": 33}}, "lowest_form_over_the_lowest_state_of_B_here_eV": {"r²SCAN": 0.0, "PBEsol": 0.0, "RPBE": 0.0}, "main_hops": [{"hop": 1, "between_forms": ["H", "G"], "atoms_that_move_A": [["B", 3.65]], "B_at_the_top": {"height_A": 0.5, "neighbours_A": {"N": [1.47]}, "next_atom_beyond_those_A": 2.11, "Voronoi_volume_A3": 9.5, "Bader_charge_e": 1.04}, "top_over_its_two_ends_eV": {"r²SCAN": [0.61, 0.67]}, "top_over_the_lowest_form_eV": {"r²SCAN": 1.8}}, {"hop": 2, "between_forms": ["D", "F"], "atoms_that_move_A": [["B", 3.3], ["Si", 1.1]], "B_at_the_top": {"height_A": 0.33, "neighbours_A": {"N": [1.35]}, "next_atom_beyond_those_A": 2.08, "Voronoi_volume_A3": 8.8, "Bader_charge_e": 1.14}, "top_over_its_two_ends_eV": {"r²SCAN": [1.06, 0.81]}, "top_over_the_lowest_form_eV": {"r²SCAN": 1.93}}, {"hop": 3, "between_forms": ["J", "E"], "atoms_that_move_A": [["B", 2.58]], "B_at_the_top": {"height_A": 0.38, "neighbours_A": {"N": [1.41]}, "next_atom_beyond_those_A": 1.98, "Voronoi_volume_A3": 10.8, "Bader_charge_e": 1.15}, "top_over_its_two_ends_eV": {"r²SCAN": [0.45, 1.02]}, "top_over_the_lowest_form_eV": {"r²SCAN": 1.95}}, {"hop": 4, "between_forms": ["C", "I"], "atoms_that_move_A": [["B", 2.08]], "B_at_the_top": {"height_A": 0.75, "neighbours_A": {"N": [1.45]}, "next_atom_beyond_those_A": 1.89, "Voronoi_volume_A3": 11.7, "Bader_charge_e": 1.28}, "top_over_its_two_ends_eV": {"r²SCAN": [1.32, 0.69]}, "top_over_the_lowest_form_eV": {"r²SCAN": 2.12}}], "lowest_route_along_[-101]": {"hops_in_a_repeat": 17, "repeat_A": {"[-101]": 6.8, "[1-21]": 11.77}, "highest_hop": 4, "migration_barrier_eV": {"r²SCAN": 2.12, "PBEsol": 2.08, "RPBE": 2.08}}, "lowest_route_along_[1-21]": {"hops_in_a_repeat": 17, "repeat_A": {"[-101]": 6.8, "[1-21]": 11.77}, "highest_hop": 4, "migration_barrier_eV": {"r²SCAN": 2.12, "PBEsol": 2.08, "RPBE": 2.08}}}], "result": {"in the perfect crystal": {"carried_in_r²SCAN_by": "B as an interstitial", "activation_energy_eV": {"r²SCAN": 2.4, "PBEsol": 2.5, "RPBE": 2.26}}, "along [-101]": {"carried_in_r²SCAN_by": "B as an interstitial", "activation_energy_eV": {"r²SCAN": 2.12, "PBEsol": 2.08, "RPBE": 2.08}}, "along [1-21]": {"carried_in_r²SCAN_by": "B as an interstitial", "activation_energy_eV": {"r²SCAN": 2.12, "PBEsol": 2.08, "RPBE": 2.08}}, "segregation_energy_eV_negative_if_bound": {"r²SCAN": -2.64, "PBEsol": -2.58, "RPBE": -2.39}, "with_the_segregation_energy_counted": {"about": "That difference plus the segregation energy is the change in the activation energy of the flux of B, while it's dilute and in equilibrium with the perfect crystal. A strongly bound one soon fills its sites, and then gains less."}, "log10_rates": {"about": "The common logarithm of (kT/h) exp(−E/kT), per second, with that activation energy as E. The prefactor is assumed, and entropies and correlation are left out, so it may be off by a few powers of ten.", "at_100_C": {"perfect crystal": {"r²SCAN": -19.5, "PBEsol": -20.9, "RPBE": -17.6, "spread": 3.3}}, "at_400_C": {"perfect crystal": {"r²SCAN": -4.8, "PBEsol": -5.6, "RPBE": -3.8, "spread": 1.8}}}}, "structures": {"of": "B as an interstitial, at the interface, relaxed in r²SCAN", "cell_A": [[13.5935, 0.0, 0.0], [-6.7967, 11.7723, 0.0], [-0.6622, -0.2067, 22.9038]], "interface_at_z_A": 11.45, "symbols": "Ir Ir Ir Ir Ir Ir Ir Ir Ir Ir Ir Ir Ir Ir Ir Ir Ir Ir Ir Ir Ir Ir Ir Ir Ir Si Si Si N N N N Si Si Si N N N N Si Si Si N N N N Si Si Si N N N N Si Si Si N N N N Si Si Si N N N N Ir Ir Ir Ir Ir Ir Ir Ir Ir Ir Ir Ir Ir Ir Ir Ir Ir Ir Ir Ir Ir Ir Ir Ir Ir Ir Ir Ir Ir Ir Ir Ir Ir Ir Ir Ir Ir Ir Ir Ir Ir Ir Ir Ir Ir Ir Ir Ir Ir Ir Ir Ir Ir Ir Ir Ir Ir Ir Ir Ir Ir Ir Ir Ir Ir Ir Ir Ir Ir Ir Ir Ir Ir Ir Ir Ir Ir Ir Ir Ir Ir Ir Ir Ir Ir Ir Ir Ir Ir Ir Ir Ir Ir Ir Ir Ir Ir Ir Ir Ir Si Si Si N N N N Si Si Si N N N N Si Si Si N N N N Si Si Si N N N N Si Si Si N N N N Si Si Si N N N N Si Si Si N N N N Si Si Si N N N N Si Si Si N N N N Si Si Si N N N N Si Si Si N N N N Si Si Si N N N N Si Si Si N N N N Si Si Si N N N N Si Si Si N N N N Si Si Si N N N N Si Si Si N N N N Si Si Si N N N N B", "lowest_form_A": [[-5.7, 11.15, 1.58], [-0.18, 1.79, 1.44], [-1.62, 4.13, 1.64], [-2.97, 6.34, 1.38], [-4.31, 8.73, 1.58], [-3.0, 11.2, 1.44], [2.47, 1.74, 1.69], [0.95, 4.2, 1.37], [-0.32, 6.56, 1.46], [-1.6, 8.89, 1.68], [-0.25, 11.19, 1.43], [5.17, 1.8, 1.44], [3.69, 4.16, 1.59], [2.48, 6.6, 1.52], [1.13, 8.88, 1.57], [2.54, 11.29, 1.57], [7.84, 1.79, 1.68], [6.49, 4.16, 1.58], [5.15, 6.51, 1.66], [3.84, 8.86, 1.64], [5.26, 11.12, 1.53], [10.74, 1.87, 1.39], [9.22, 4.05, 1.47], [7.77, 6.46, 1.53], [6.52, 8.82, 1.66], [5.61, 6.45, 21.14], [5.18, 9.52, 21.12], [2.74, 7.61, 21.11], [4.51, 7.86, 21.19], [11.26, 1.14, 21.0], [6.98, 1.46, 20.96], [1.95, 9.21, 21.02], [-1.27, 10.36, 20.98], [5.24, 1.58, 21.0], [2.8, -0.15, 21.0], [4.52, 0.0, 20.96], [4.64, 4.96, 21.06], [0.15, 5.29, 21.01], [2.03, 1.41, 20.97], [-1.24, 2.53, 21.11], [-1.59, 5.54, 21.11], [9.57, 3.73, 21.11], [-2.28, 3.93, 21.22], [-2.25, 8.92, 20.96], [6.96, 9.41, 21.05], [8.92, 5.37, 21.01], [7.89, 1.44, 22.43], [1.34, 10.04, 22.41], [10.64, 0.28, 22.38], [8.87, -0.08, 22.37], [2.16, 6.59, 22.36], [6.79, 6.45, 22.38], [4.59, 10.53, 22.36], [1.22, 5.18, 22.38], [1.6, 2.21, 22.44], [4.23, 4.0, 22.45], [2.43, 3.82, 22.38], [-4.42, 10.78, 22.41], [-0.33, 10.41, 22.4], [4.72, 2.36, 22.41], [-5.6, 9.54, 22.44], [8.48, 6.34, 22.39], [-2.73, 8.15, 22.43], [-4.55, 8.06, 22.38], [9.01, 2.8, 22.5], [-0.15, 2.51, 22.5], [-2.12, 6.49, 22.5], [-4.33, 10.39, 3.75], [1.08, 0.99, 3.8], [-0.26, 3.34, 3.79], [-1.62, 5.7, 3.79], [-2.97, 8.03, 3.81], [-1.62, 10.46, 3.74], [3.86, 0.97, 3.74], [2.43, 3.34, 3.83], [1.07, 5.7, 3.63], [-0.25, 8.05, 3.78], [1.11, 10.45, 3.73], [6.5, 0.97, 3.75], [5.15, 3.34, 3.75], [3.78, 5.71, 3.78], [2.44, 8.08, 3.77], [3.84, 10.45, 3.77], [9.27, 1.03, 3.81], [7.9, 3.37, 3.78], [6.53, 5.69, 3.79], [5.17, 8.06, 3.83], [6.55, 10.42, 3.8], [11.98, 1.02, 3.64], [10.62, 3.36, 3.8], [9.27, 5.69, 3.65], [7.91, 8.03, 3.77], [-2.99, 9.63, 5.97], [2.44, 0.21, 5.99], [1.08, 2.56, 6.0], [-0.24, 4.9, 5.96], [-1.61, 7.26, 5.96], [-0.26, 9.64, 5.96], [5.17, 0.22, 6.0], [3.81, 2.56, 5.98], [2.45, 4.93, 5.96], [1.12, 7.27, 5.97], [2.46, 9.64, 5.96], [7.9, 0.22, 5.95], [6.54, 2.57, 5.97], [5.15, 4.9, 5.97], [3.8, 7.28, 6.01], [5.18, 9.63, 6.02], [10.63, 0.2, 5.98], [9.27, 2.59, 5.99], [7.89, 4.94, 5.98], [6.53, 7.27, 6.01], [-5.7, 9.63, 5.97], [-0.28, 0.2, 6.01], [-1.63, 2.54, 5.97], [-2.99, 4.93, 5.97], [-4.36, 7.27, 5.95], [-1.61, 8.83, 8.13], [-2.96, 11.17, 8.16], [2.46, 1.76, 8.22], [1.1, 4.14, 8.19], [-0.26, 6.47, 8.12], [1.1, 8.85, 8.12], [-0.21, 11.21, 8.17], [5.19, 1.79, 8.17], [3.8, 4.14, 8.18], [2.41, 6.49, 8.35], [3.79, 8.84, 8.19], [2.47, 11.2, 8.15], [7.92, 1.79, 8.16], [6.54, 4.14, 8.18], [5.15, 6.46, 8.18], [6.51, 8.84, 8.22], [5.17, 11.17, 8.32], [10.64, 1.79, 8.21], [9.26, 4.16, 8.21], [7.89, 6.51, 8.25], [-4.36, 8.84, 8.21], [-5.72, 11.21, 8.22], [-0.28, 1.76, 8.25], [-1.61, 4.15, 8.15], [-3.05, 6.52, 8.19], [-0.23, 8.0, 10.32], [-1.5, 10.45, 10.33], [3.89, 0.95, 10.34], [2.45, 3.34, 10.33], [0.96, 5.62, 10.58], [2.33, 8.01, 10.66], [1.19, 10.4, 10.36], [6.7, 1.02, 10.4], [5.22, 3.31, 10.43], [3.8, 5.56, 10.48], [5.08, 7.99, 10.33], [3.8, 10.36, 10.67], [9.29, 1.01, 10.32], [7.94, 3.35, 10.41], [6.52, 5.69, 10.39], [7.84, 8.11, 10.48], [6.58, 10.42, 10.5], [11.9, 0.94, 10.47], [10.68, 3.41, 10.41], [9.2, 5.79, 10.51], [-3.04, 8.12, 10.41], [-4.33, 10.46, 10.36], [1.16, 1.05, 10.49], [-0.24, 3.27, 10.42], [-1.67, 5.8, 10.24], [5.77, 6.31, 12.47], [5.25, 9.52, 12.44], [3.22, 6.91, 12.52], [4.78, 7.83, 12.47], [11.59, 1.08, 12.5], [6.69, 1.16, 12.6], [2.2, 9.66, 11.98], [-0.92, 11.33, 12.43], [5.14, 2.08, 12.41], [-4.17, 11.58, 12.44], [4.29, 0.46, 12.47], [4.24, 5.42, 12.66], [0.13, 5.4, 12.53], [1.66, 1.23, 12.5], [-1.18, 2.58, 12.5], [-1.59, 5.49, 12.5], [9.34, 3.75, 12.43], [-2.43, 3.84, 12.5], [-2.46, 8.62, 12.46], [7.02, 9.32, 12.37], [8.98, 5.41, 12.53], [7.97, 1.4, 13.83], [1.6, 10.21, 13.66], [10.88, 0.22, 13.78], [9.09, 0.05, 13.69], [2.22, 6.75, 13.91], [6.61, 6.3, 13.96], [4.76, 10.36, 13.88], [1.14, 5.34, 13.88], [1.45, 2.3, 13.82], [3.89, 4.25, 13.93], [2.2, 3.92, 13.78], [-4.52, 10.68, 13.89], [-0.2, 10.4, 13.75], [4.78, 2.75, 13.94], [-5.58, 9.3, 13.81], [8.35, 6.23, 13.88], [-2.88, 7.93, 13.9], [-4.61, 7.84, 13.88], [8.9, 2.87, 13.87], [-0.25, 2.62, 13.96], [-2.12, 6.35, 13.94], [5.55, 6.43, 15.35], [5.25, 9.48, 15.3], [2.74, 7.68, 15.28], [4.51, 7.86, 15.26], [11.32, 1.04, 15.28], [7.0, 1.44, 15.29], [2.01, 9.31, 15.15], [-1.24, 10.33, 15.2], [5.24, 1.69, 15.28], [-4.04, 11.61, 15.28], [4.54, 0.04, 15.18], [4.45, 5.05, 15.37], [0.18, 5.38, 15.34], [2.01, 1.45, 15.27], [-1.26, 2.5, 15.34], [-1.59, 5.51, 15.35], [9.5, 3.73, 15.31], [-2.33, 3.9, 15.31], [-2.26, 8.87, 15.26], [7.0, 9.31, 15.27], [8.82, 5.35, 15.33], [8.0, 1.44, 16.72], [1.52, 10.16, 16.64], [10.81, 0.19, 16.71], [9.04, 0.0, 16.67], [2.21, 6.85, 16.73], [6.55, 6.42, 16.77], [4.74, 10.34, 16.74], [1.2, 5.39, 16.74], [1.52, 2.32, 16.71], [4.0, 4.14, 16.77], [2.24, 3.94, 16.74], [-4.55, 10.74, 16.71], [-0.25, 10.31, 16.65], [4.75, 2.52, 16.73], [-5.59, 9.29, 16.71], [8.32, 6.23, 16.75], [-2.78, 8.04, 16.73], [-4.54, 7.86, 16.74], [9.02, 2.88, 16.75], [-0.25, 2.48, 16.76], [-2.06, 6.41, 16.77], [5.56, 6.43, 18.22], [5.23, 9.48, 18.19], [2.74, 7.68, 18.17], [4.51, 7.86, 18.2], [11.32, 1.04, 18.15], [7.01, 1.45, 18.15], [2.01, 9.3, 18.11], [-1.23, 10.34, 18.11], [5.24, 1.63, 18.15], [-4.05, 11.6, 18.14], [4.52, 0.01, 18.11], [4.53, 4.99, 18.21], [0.2, 5.4, 18.18], [2.01, 1.45, 18.15], [-1.24, 2.49, 18.2], [-1.56, 5.55, 18.21], [9.54, 3.74, 18.19], [-2.29, 3.93, 18.22], [-2.26, 8.89, 18.15], [7.0, 9.32, 18.16], [8.8, 5.36, 18.18], [8.01, 1.45, 19.58], [1.52, 10.14, 19.57], [10.82, 0.19, 19.59], [9.05, 0.0, 19.61], [2.25, 6.81, 19.61], [6.56, 6.44, 19.64], [4.73, 10.35, 19.62], [1.2, 5.38, 19.6], [1.52, 2.32, 19.58], [4.03, 4.12, 19.63], [2.25, 3.94, 19.65], [-4.55, 10.74, 19.58], [-0.24, 10.33, 19.55], [4.74, 2.5, 19.59], [-5.6, 9.31, 19.61], [8.32, 6.23, 19.61], [-2.79, 8.03, 19.58], [-4.56, 7.86, 19.64], [9.04, 2.9, 19.64], [-0.25, 2.48, 19.64], [-2.05, 6.42, 19.64], [-1.39, 8.89, 11.69]], "top_of_the_easiest_route_A": [[-5.7, 11.15, 1.58], [-0.18, 1.79, 1.44], [-1.62, 4.13, 1.64], [-2.97, 6.34, 1.38], [-4.31, 8.73, 1.58], [-3.0, 11.2, 1.44], [2.47, 1.74, 1.69], [0.95, 4.2, 1.37], [-0.32, 6.56, 1.46], [-1.6, 8.89, 1.68], [-0.25, 11.19, 1.43], [5.17, 1.8, 1.44], [3.69, 4.16, 1.59], [2.48, 6.6, 1.52], [1.13, 8.88, 1.57], [2.54, 11.29, 1.57], [7.84, 1.79, 1.68], [6.49, 4.16, 1.58], [5.15, 6.51, 1.66], [3.84, 8.86, 1.64], [5.26, 11.12, 1.53], [10.74, 1.87, 1.39], [9.22, 4.05, 1.47], [7.77, 6.46, 1.53], [6.52, 8.82, 1.66], [5.61, 6.45, 21.14], [5.18, 9.52, 21.12], [2.74, 7.61, 21.11], [4.51, 7.86, 21.19], [11.26, 1.14, 21.0], [6.98, 1.46, 20.96], [1.95, 9.21, 21.02], [-1.27, 10.36, 20.98], [5.24, 1.58, 21.0], [2.8, -0.15, 21.0], [4.52, 0.0, 20.96], [4.64, 4.96, 21.06], [0.15, 5.29, 21.01], [2.03, 1.41, 20.97], [-1.24, 2.53, 21.11], [-1.59, 5.54, 21.11], [9.57, 3.73, 21.11], [-2.28, 3.93, 21.22], [-2.25, 8.92, 20.96], [6.96, 9.41, 21.05], [8.92, 5.37, 21.01], [7.89, 1.44, 22.43], [1.34, 10.04, 22.41], [10.64, 0.28, 22.38], [8.87, -0.08, 22.37], [2.16, 6.59, 22.36], [6.79, 6.45, 22.38], [4.59, 10.53, 22.36], [1.22, 5.18, 22.38], [1.6, 2.21, 22.44], [4.23, 4.0, 22.45], [2.43, 3.82, 22.38], [-4.42, 10.78, 22.41], [-0.33, 10.41, 22.4], [4.72, 2.36, 22.41], [-5.6, 9.54, 22.44], [8.48, 6.34, 22.39], [-2.73, 8.15, 22.43], [-4.55, 8.06, 22.38], [9.01, 2.8, 22.5], [-0.15, 2.51, 22.5], [-2.12, 6.49, 22.5], [-4.33, 10.41, 3.75], [1.07, 1.0, 3.8], [-0.27, 3.36, 3.78], [-1.62, 5.72, 3.8], [-2.97, 8.05, 3.81], [-1.62, 10.47, 3.75], [3.86, 0.98, 3.74], [2.42, 3.36, 3.82], [1.07, 5.71, 3.63], [-0.26, 8.07, 3.79], [1.1, 10.45, 3.74], [6.5, 0.98, 3.75], [5.14, 3.35, 3.74], [3.77, 5.72, 3.78], [2.43, 8.09, 3.78], [3.83, 10.46, 3.77], [9.26, 1.04, 3.82], [7.9, 3.38, 3.78], [6.53, 5.7, 3.79], [5.17, 8.07, 3.82], [6.54, 10.43, 3.8], [11.97, 1.04, 3.64], [10.61, 3.38, 3.8], [9.27, 5.7, 3.65], [7.91, 8.04, 3.76], [-3.0, 9.65, 5.98], [2.43, 0.22, 5.96], [1.05, 2.59, 5.98], [-0.26, 4.94, 5.94], [-1.62, 7.31, 6.0], [-0.28, 9.66, 5.99], [5.16, 0.23, 6.0], [3.8, 2.58, 5.96], [2.44, 4.96, 5.96], [1.11, 7.3, 5.99], [2.45, 9.66, 5.97], [7.88, 0.23, 5.97], [6.54, 2.58, 5.96], [5.16, 4.93, 5.94], [3.79, 7.3, 6.0], [5.17, 9.65, 6.02], [10.62, 0.22, 5.99], [9.26, 2.61, 6.0], [7.89, 4.96, 5.98], [6.52, 7.29, 6.01], [-5.71, 9.64, 5.98], [-0.29, 0.23, 6.0], [-1.64, 2.56, 5.97], [-3.0, 4.96, 5.99], [-4.36, 7.29, 5.95], [-1.63, 8.91, 8.24], [-3.01, 11.23, 8.12], [2.43, 1.81, 8.14], [1.07, 4.17, 8.18], [-0.26, 6.51, 8.15], [1.08, 8.87, 8.16], [-0.26, 11.24, 8.24], [5.18, 1.82, 8.15], [3.81, 4.16, 8.14], [2.4, 6.51, 8.34], [3.78, 8.85, 8.19], [2.46, 11.22, 8.16], [7.9, 1.82, 8.18], [6.53, 4.16, 8.17], [5.14, 6.48, 8.18], [6.51, 8.86, 8.22], [5.15, 11.18, 8.32], [10.64, 1.82, 8.21], [9.26, 4.18, 8.22], [7.9, 6.54, 8.26], [-4.35, 8.85, 8.22], [-5.74, 11.24, 8.2], [-0.28, 1.79, 8.25], [-1.61, 4.18, 8.16], [-3.05, 6.56, 8.2], [-0.26, 8.1, 10.38], [-1.64, 10.65, 10.48], [3.8, 1.05, 10.23], [2.46, 3.38, 10.33], [0.94, 5.7, 10.55], [2.34, 8.02, 10.67], [1.16, 10.42, 10.4], [6.75, 1.03, 10.43], [5.23, 3.31, 10.4], [3.83, 5.6, 10.44], [5.08, 8.01, 10.33], [3.79, 10.37, 10.67], [9.29, 1.03, 10.32], [7.95, 3.39, 10.41], [6.54, 5.7, 10.38], [7.84, 8.14, 10.5], [6.55, 10.44, 10.49], [11.89, 0.95, 10.47], [10.69, 3.44, 10.42], [9.21, 5.83, 10.52], [-2.98, 8.19, 10.53], [-4.37, 10.47, 10.32], [1.12, 1.05, 10.46], [-0.24, 3.28, 10.46], [-1.69, 5.86, 10.26], [5.8, 6.3, 12.46], [5.27, 9.51, 12.43], [3.25, 6.89, 12.49], [4.8, 7.81, 12.48], [11.58, 1.07, 12.52], [6.86, 1.27, 12.52], [2.25, 9.65, 11.98], [-0.85, 9.37, 12.26], [5.26, 1.82, 12.35], [-4.14, 11.54, 12.39], [4.33, 0.29, 12.1], [4.27, 5.38, 12.65], [0.12, 5.42, 12.53], [1.73, 1.25, 12.53], [-1.19, 2.56, 12.5], [-1.6, 5.5, 12.5], [9.36, 3.74, 12.44], [-2.41, 3.85, 12.52], [-2.38, 8.67, 12.48], [7.03, 9.3, 12.36], [9.0, 5.4, 12.54], [7.99, 1.38, 13.78], [1.67, 10.15, 13.66], [10.88, 0.19, 13.79], [9.11, 0.01, 13.72], [2.26, 6.72, 13.92], [6.63, 6.27, 13.95], [4.78, 10.33, 13.88], [1.1, 5.42, 13.87], [1.35, 2.07, 13.93], [4.03, 4.15, 13.87], [2.2, 3.81, 13.58], [-4.51, 10.67, 13.86], [-0.12, 10.01, 13.72], [4.75, 2.58, 13.85], [-5.57, 9.28, 13.8], [8.37, 6.21, 13.88], [-2.88, 7.92, 13.89], [-4.61, 7.83, 13.86], [8.96, 2.84, 13.88], [-0.27, 2.57, 14.0], [-2.12, 6.34, 13.94], [5.58, 6.38, 15.33], [5.26, 9.45, 15.3], [2.78, 7.66, 15.29], [4.54, 7.82, 15.26], [11.33, 1.01, 15.29], [7.02, 1.4, 15.27], [2.11, 9.28, 15.18], [-1.19, 10.23, 15.15], [5.27, 1.6, 15.24], [-3.99, 11.52, 15.27], [4.58, -0.04, 15.12], [4.49, 4.96, 15.33], [0.2, 5.36, 15.33], [2.01, 1.37, 15.34], [-1.29, 2.47, 15.37], [-1.6, 5.5, 15.35], [9.51, 3.71, 15.31], [-2.32, 3.88, 15.33], [-2.28, 8.84, 15.27], [7.02, 9.29, 15.27], [8.83, 5.33, 15.33], [8.01, 1.41, 16.7], [1.55, 10.12, 16.64], [10.82, 0.16, 16.72], [9.06, -0.03, 16.69], [2.24, 6.81, 16.73], [6.56, 6.37, 16.76], [4.76, 10.31, 16.74], [1.22, 5.36, 16.74], [1.52, 2.28, 16.75], [4.02, 4.08, 16.75], [2.25, 3.9, 16.67], [-4.52, 10.7, 16.71], [-0.22, 10.26, 16.62], [4.76, 2.46, 16.69], [-5.58, 9.26, 16.72], [8.33, 6.2, 16.75], [-2.78, 8.01, 16.73], [-4.54, 7.82, 16.74], [9.03, 2.86, 16.75], [-0.25, 2.46, 16.78], [-2.05, 6.39, 16.77], [5.56, 6.41, 18.2], [5.24, 9.46, 18.19], [2.76, 7.66, 18.18], [4.52, 7.84, 18.2], [11.32, 1.02, 18.16], [7.02, 1.43, 18.14], [2.02, 9.27, 18.12], [-1.22, 10.32, 18.09], [5.25, 1.6, 18.14], [-4.03, 11.57, 18.14], [4.53, -0.02, 18.09], [4.53, 4.95, 18.18], [0.22, 5.37, 18.17], [2.02, 1.42, 18.16], [-1.25, 2.47, 18.21], [-1.56, 5.53, 18.21], [9.54, 3.72, 18.2], [-2.28, 3.91, 18.23], [-2.25, 8.87, 18.14], [7.01, 9.3, 18.16], [8.81, 5.34, 18.18], [8.02, 1.44, 19.58], [1.52, 10.13, 19.57], [10.82, 0.18, 19.59], [9.05, -0.01, 19.61], [2.25, 6.8, 19.61], [6.56, 6.42, 19.63], [4.73, 10.34, 19.61], [1.21, 5.37, 19.61], [1.52, 2.31, 19.59], [4.04, 4.11, 19.62], [2.26, 3.93, 19.63], [-4.55, 10.73, 19.58], [-0.24, 10.32, 19.54], [4.75, 2.48, 19.57], [-5.6, 9.3, 19.61], [8.32, 6.22, 19.61], [-2.78, 8.03, 19.58], [-4.55, 7.85, 19.63], [9.04, 2.88, 19.64], [-0.25, 2.47, 19.64], [-2.04, 6.41, 19.64], [8.98, 15.15, 12.2]]}, "notes_on_the_results": {"doubts": ["For B as an interstitial, at the interface: its lowest form also has Si of the clean cell over 0.7 Å from any site, as when the guest pushes an atom aside or takes its place, or the other material flexes. The relaxed hops of its routes don't pass that form, so its barriers assume equilibrium between the forms, and leaving it may take more."]}, "run_times": ["search for forms and paths on the learned potential PET-MAD, 21 runs (108 to 294 atoms): 3 to 9,729 s each on 8 vCPUs (AMD EPYC, AMD EPYC 9755, Intel Xeon).", "search for forms and paths on the learned potential PET-MAD (294 atoms): 22,522 s on 16 vCPUs (AMD EPYC).", "force constants on the learned potential PET-MAD, from which DFT's optimiser starts, 18 runs (293 to 294 atoms): 104 to 964 s each on 8 vCPUs (AMD EPYC, AMD EPYC 9755, Intel Xeon).", "r²SCAN relaxations of forms, paths and saddles in the DFT code, 21 runs (293 to 294 atoms): 26 to 256 s each on one H100.", "r²SCAN single point, with a search for lower electronic states, in the DFT code, 19 runs (109 to 294 atoms): 42 to 118 s each on one H100.", "PBEsol stresses of the perfect crystal, for its lattice, in the DFT code (1 atoms): 5 s on 16 vCPUs (AMD EPYC).", "PBEsol single point, with a search for lower electronic states, in the DFT code, 7 runs (109 to 294 atoms): 23 to 53 s each on one H100.", "RPBE stresses of the perfect crystal, for its lattice, in the DFT code (1 atoms): 5 s on 16 vCPUs (AMD EPYC).", "RPBE single point, with a search for lower electronic states, in the DFT code, 7 runs (109 to 294 atoms): 24 to 53 s each on one H100.", "r²SCAN single point, with a search for lower electronic states, in the DFT code, 2 runs (108 to 293 atoms): 49 to 99 s each on one H200.", "PBEsol single point, with a search for lower electronic states, in the DFT code, 2 runs (108 to 293 atoms): 20 to 51 s each on one H200.", "RPBE single point, with a search for lower electronic states, in the DFT code, 2 runs (108 to 293 atoms): 27 to 45 s each on one H200.", "r²SCAN relaxations of forms, paths and saddles in the DFT code, 4 runs (108 to 109 atoms): 287 to 868 s each on 8 vCPUs (AMD EPYC, Intel Xeon).", "r²SCAN single point, with a search for lower electronic states, in the DFT code (108 atoms): 1,091 s on 16 vCPUs (Intel Xeon).", "PBEsol single point, with a search for lower electronic states, in the DFT code (108 atoms): 140 s on 16 vCPUs (AMD EPYC).", "RPBE single point, with a search for lower electronic states, in the DFT code (108 atoms): 421 s on 16 vCPUs (Intel Xeon)."]}